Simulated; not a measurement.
{"reaction": "Ir(Me-amd)(chd) → Ir(chd) + Me-amd", "what": "Loss of Me-amd from (1,3-cyclohexadiene)(N,N'-dimethylacetamidinato)iridium as a radical, in the gas", "ligands": {"Me-amd": "N,N'-dimethylacetamidinato", "chd": "1,3-cyclohexadiene"}, "about": "Each species is calculated as one uncharged molecule in vacuum, in its lowest form found, whatever its form in a real solid, liquid or vapour. Molecules are chosen to fill series, and some have never been made.", "series": ["Loss of X from Ir(chd)X as a radical, in the gas"], "method": {"program": "The DFT code, in Gaussian basis sets, with all electrons and scalar relativity (X2C).", "structures": "Shapes, conformers and spins were searched with the learned potential OrbMol-v2. The lowest few of each spin were then relaxed in PBE0-D3(BJ), which also gave the harmonic vibrations. That used x2c-TZVPPall on C and H, and the energies' basis on other atoms.", "energies": "Single points on those structures, each with a search for lower electronic states, in x2c-TZVPPall (quadruple zeta from K on) with added diffuse functions, and with no counterpoise correction. Open shells are unrestricted, and so is a singlet where that lowers it. Each species has the spin that is lowest in ωB97M-V, which is the main method. ωB97M(2) is a double hybrid. Its second-order term can fail badly for a partly filled d shell, above all in the first row.", "CCSD(T)": "On restricted Hartree–Fock orbitals, in x2c-TZVPPall, plus MP2's change on going to x2c-QZVPPall with added diffuse functions. Hf to Hg instead have cc-pwCVTZ-PP and cc-pwCVQZ-PP, with core potentials. The valence is correlated, with any shells just under it, and the rest is frozen. It isn't extrapolated to a complete basis. Where CCSD(T)'s reference wasn't Hartree–Fock's lowest determinant, both runs of MP2 kept that reference, by maximum overlap. ", "thermal_terms": "An ideal gas at 1 bar, of rigid rotors with PBE0-D3(BJ)'s unscaled harmonic vibrations. The entropy of modes under about 100 cm⁻¹ is damped by Grimme's formula. Only one conformer counts, so entropies and free energies of floppy molecules are rough. All the methods share these terms, and the spin–orbit shift.", "charges_and_bond_orders": "Intrinsic charges and spin populations come from the DFT code's own form of intrinsic atomic orbitals, and bond orders are Wiberg–Mayer indices in similar orbitals.", "spin_orbit_coupling": "Its shift is that of self-consistent two-component PBE0, in a triple-zeta basis with spin–orbit core potentials on heavy atoms. A light degenerate radical has its first-order lowering instead, and a free F, Cl or Br atom has its hydride's shift plus that lowering (an atom's from the DFT code's built-in PBE atom)."}, "check_against_measurements": "This reaction counts as unchecked, as the check had too few cases like it. On 30 measured transition metals' bond enthalpies (nearly all to F, Cl or methyl, and none of them to Zr or Hf), ωB97M-V is off by a mean of 18 kJ/mol (4.8%), and passes the marks that were set beforehand.", "check_of_the_search": "Of 139 random reactions that were searched again, with 2.5 times the effort and other random starts, 0 of 263 species and 2 of 32 saddles came out over 4 kJ/mol lower. The largest fall in a barrier was 41 kJ/mol (13%). The reaction enthalpies moved by a mean of 0.1 kJ/mol (0.04%). That leaves out 1 whose repeat hadn't ended.", "doubts": ["Some of these results are doubtful; see the notes after them."], "products_less_reactants": {"enthalpy_at_298_K_kJ_per_mol": {"ωB97M-V": 477.9, "PBE0-D3(BJ)": 466.5, "r²SCAN-D4": 452.0, "ωB97M(2)": 498.3, "CCSD(T)": 479.2}, "agreement": "The 5 values agree on its sign. They span 46 kJ/mol, or 10% of ωB97M-V's.", "its_parts_kJ_per_mol": {"ωB97M-V electronic energy": 500.8, "spin–orbit shift": -9.2, "PBE0-D3(BJ) zero-point energy": -13.5, "heating to 298 K": -0.1}, "PBE0-D3(BJ)_entropy_at_298_K_J_per_mol_K": 201, "ωB97M-V_Gibbs_energy_at_1_bar_kJ_per_mol": {"298 K": 418, "500 K": 374, "700 K": 330}, "D3(BJ)_dispersion's_part_of_PBE0's_value_kJ_per_mol": 20.1}, "the_broken_bond_in_PBE0-D3(BJ)": {"ligand": "Me-amd", "binds": "by 2 of its 2 possible donor atoms", "distances_Å": {"Ir–N": [2.067, 2.068]}, "sum_of_those_bonds'_orders": 0.88, "ligand's_intrinsic_charge_e": -0.32, "ligand's_Bader_charge_e": -0.44, "electronic_energy_to_part_the_unrelaxed_fragments_kJ_per_mol": 540, "their_relaxation_afterwards_kJ_per_mol": {"the rest": -17, "the ligand": -34}}, "ceilings_on_the_rate": {"method": "A rough ceiling, as no path was searched: the equilibrium constant, times the rate at which the two products would rejoin if every collision of hard spheres 5 Å across did so, and at most kT/h. A barrier to rejoining, a change of spin or the need to line up makes the real rate lower, perhaps by powers of ten. It's the forward rate alone, in the high-pressure limit, so a small molecule at a reactor's pressure can be far slower, and a surface far faster. The rates aren't checked against measurements, and an error of 10 kJ/mol changes one 8-fold at 300 °C. The methods share their entropies, whose error can be tenfold too, and isn't in the spread.", "200 °C": {"log10_of_the_rate_per_s": {"ωB97M-V": -32.3, "PBE0-D3(BJ)": -31.0, "r²SCAN-D4": -29.4, "ωB97M(2)": -34.5, "CCSD(T)": -32.4}, "spread_across_methods_in_powers_of_ten": 5.1, "in_ωB97M-V": {"set_by": "the products' parting", "ΔH_kJ_per_mol": 476, "log10_of_the_prefactor_of_exp(−ΔH/RT)_per_s": 20.3}}, "300 °C": {"log10_of_the_rate_per_s": {"ωB97M-V": -23.0, "PBE0-D3(BJ)": -22.0, "r²SCAN-D4": -20.6, "ωB97M(2)": -24.9, "CCSD(T)": -23.1}, "spread_across_methods_in_powers_of_ten": 4.2, "in_ωB97M-V": {"set_by": "the products' parting", "ΔH_kJ_per_mol": 476, "log10_of_the_prefactor_of_exp(−ΔH/RT)_per_s": 20.3}}, "400 °C": {"log10_of_the_rate_per_s": {"ωB97M-V": -16.5, "PBE0-D3(BJ)": -15.6, "r²SCAN-D4": -14.5, "ωB97M(2)": -18.1, "CCSD(T)": -16.6}, "spread_across_methods_in_powers_of_ten": 3.6, "in_ωB97M-V": {"set_by": "the products' parting", "ΔH_kJ_per_mol": 475, "log10_of_the_prefactor_of_exp(−ΔH/RT)_per_s": 20.3}}}, "species": [{"species": "Ir(Me-amd)(chd)", "name": "(1,3-cyclohexadiene)(N,N'-dimethylacetamidinato)iridium", "formula": "C10H17IrN2", "spin": "singlet", "spins_tried": ["singlet", "triplet"], "starts_relaxed": {"by the learned potential": 54, "by DFT, until clearly higher": 5}, "in_PBE0-D3(BJ)": {"bonds_to_the_centre": [{"ligand": "Me-amd", "count": 1, "binds": "by 2 of its 2 possible donor atoms", "distances_Å": {"Ir–N": [2.067, 2.068]}, "sum_of_those_bonds'_orders": 0.88, "ligand's_intrinsic_charge_e": -0.32}, {"ligand": "chd", "count": 1, "binds": "by 4 of its 4 possible donor atoms", "distances_Å": {"Ir–C": [2.077, 2.078, 2.116, 2.117]}, "sum_of_those_bonds'_orders": 2.15, "ligand's_intrinsic_charge_e": -0.28}], "angles_degrees": {"N–Ir–N": [63], "N–Ir–chd": [148]}, "centre's_charge_e": {"intrinsic": 0.6, "Bader": 0.66}, "dipole_moment_D": 2.39, "highest_filled_level_eV": -5.16, "orbital_gap_eV": 4.41, "zero_point_energy_kJ_per_mol": 673.4, "entropy_at_298_K_J_per_mol_K": 510, "strongest_harmonic_infrared_bands_[cm⁻¹,km/mol]": [[1429, 105], [1570, 125], [1581, 168], [2993, 202], [3034, 102]], "atoms_Å": "Ir 0.000 0.000 0.000; C -1.451 0.203 2.901; N -0.625 -0.439 1.922; C -0.668 -1.735 1.644; C -1.461 -2.756 2.385; N 0.063 -1.988 0.564; C 0.049 -3.245 -0.122; H -1.437 -0.322 3.861; H -1.070 1.209 3.076; H -2.496 0.299 2.580; H -2.384 -2.973 1.841; H -0.902 -3.688 2.467; H -1.725 -2.410 3.381; H 0.184 -4.089 0.563; H 0.872 -3.268 -0.835; H -0.880 -3.413 -0.684; C -1.249 0.651 -2.611; C -1.742 1.742 -1.652; C -0.795 1.899 -0.485; C 0.610 1.872 -0.664; C 1.073 0.845 -1.565; C 0.042 0.044 -2.116; H -1.996 -0.141 -2.702; H -1.103 1.052 -3.621; H -2.732 1.490 -1.266; H -1.850 2.702 -2.170; H -1.161 2.520 0.328; H 1.305 2.449 -0.069; H 2.128 0.624 -1.667; H 0.362 -0.855 -2.636"}}, {"species": "Ir(chd)", "name": "(1,3-cyclohexadiene)iridium", "formula": "C6H8Ir", "spin": "doublet", "⟨S²⟩_in_ωB97M-V": 0.764, "spins_tried": ["doublet", "quartet"], "starts_relaxed": {"by the learned potential": 46, "by DFT, until clearly higher": 3}, "in_PBE0-D3(BJ)": {"bonds_to_the_centre": [{"ligand": "chd", "count": 1, "binds": "by 4 of its 4 possible donor atoms", "distances_Å": {"Ir–C": [2.036, 2.036, 2.157, 2.157]}, "sum_of_those_bonds'_orders": 2.56, "ligand's_intrinsic_charge_e": -0.12}], "centre's_charge_e": {"intrinsic": 0.12, "Bader": 0.04}, "centre's_intrinsic_spin_population": 0.87, "dipole_moment_D": 2.04, "highest_filled_level_eV": -4.44, "orbital_gap_eV": 2.54, "zero_point_energy_kJ_per_mol": 325.8, "entropy_at_298_K_J_per_mol_K": 349, "strongest_harmonic_infrared_bands_[cm⁻¹,km/mol]": [[352, 32], [616, 40], [1026, 27], [3028, 24], [3041, 70]], "atoms_Å": "Ir 0.000 0.000 0.000; C 2.596 -0.512 1.221; C 2.865 -0.442 -0.287; C 1.762 0.346 -0.959; C 1.367 1.622 -0.391; C 1.120 1.557 0.987; C 1.315 0.229 1.538; H 3.420 -0.084 1.802; H 2.488 -1.549 1.542; H 3.833 0.022 -0.507; H 2.889 -1.445 -0.718; H 1.746 0.285 -2.046; H 1.106 2.493 -0.979; H 0.655 2.374 1.524; H 0.925 0.068 2.541"}}, {"species": "Me-amd", "name": "the neutral radical of the N,N'-dimethylacetamidinato ligand", "formula": "C4H9N2", "smiles": "C[N]C(C)=NC", "spin": "doublet", "⟨S²⟩_in_ωB97M-V": 0.786}], "notes_on_the_results": {"doubts": ["The DFT code warned of Me-amd in CCSD(T) (reference not lowest), so that method's value is less sure."]}, "run_times": ["search over shapes, conformers and spins, with the learned potential OrbMol-v2, 3 runs (15 to 30 atoms): 52 to 334 s each on 4 vCPUs (AMD EPYC).", "PBE0-D3(BJ) relaxations and vibrations, in the DFT code (30 atoms): 991 s on 16 vCPUs (AMD EPYC).", "single points in four functionals, with PBE0's charges and bond orders, in the DFT code (30 atoms): 289 s on 16 vCPUs (AMD EPYC).", "PBE0-D3(BJ) relaxations and vibrations, in the DFT code (15 atoms): 421 s on 8 vCPUs (AMD EPYC).", "single points in four functionals, with PBE0's charges and bond orders, in the DFT code (15 atoms): 264 s on 8 vCPUs (AMD EPYC).", "PBE0-D3(BJ) relaxations and vibrations, in the DFT code (15 atoms): 69 s on 4 vCPUs (AMD EPYC).", "single points in four functionals, with PBE0's charges and bond orders, in the DFT code (15 atoms): 68 s on 4 vCPUs (AMD EPYC).", "PBE0 single points without and with spin–orbit coupling, in the DFT code (30 atoms): 15 s on 16 vCPUs (AMD EPYC).", "CCSD(T) in a triple-zeta basis, and MP2 in a quadruple-zeta one, in the DFT code (30 atoms): 87 s on one H200.", "PBE0 single points without and with spin–orbit coupling, in the DFT code (15 atoms): 80 s on 8 vCPUs (AMD EPYC).", "CCSD(T) in a triple-zeta basis, and MP2 in a quadruple-zeta one, in the DFT code, in which at least one calculation stopped for want of memory (15 atoms): 283 s on 16 vCPUs (AMD EPYC).", "CCSD(T) in a triple-zeta basis, and MP2 in a quadruple-zeta one, in the DFT code (15 atoms): 875 s on 32 vCPUs (AMD EPYC).", "PBE0 single points without and with spin–orbit coupling, in the DFT code (15 atoms): 29 s on 4 vCPUs (AMD EPYC).", "CCSD(T) in a triple-zeta basis, and MP2 in a quadruple-zeta one, in the DFT code, 2 runs (15 atoms): 464 to 522 s each on 16 vCPUs (AMD EPYC).", "PBE0-D3(BJ) single points of the two unrelaxed fragments, in the DFT code (15 atoms): 20 s on 8 vCPUs (AMD EPYC)."]}